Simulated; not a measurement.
{"formula": "AsOF", "space_group": "P2_1", "property": "spontaneous polarisation and its reversal", "method": {"name": "r²SCAN+rVV10, by the Berry phase along a path from a relaxed non-polar structure, at 0 K", "program": "The DFT code, with our own scripts for that structure, the path, the branch and the barrier", "known_error": "No measurement tests this route's polarisation, but those of 22 ferroelectric phases were typically 28% from the measured ones in our tests."}, "notes": ["The polarisation by this route is the change from the reference, a non-polar structure halfway to the reversed crystal, on the one branch that the Berry phase follows over 7 points of a path from there to the crystal, which are interpolated and not relaxed. It is the charge that this route carries, and one that moves other atoms, or turns whole molecules, can give another size or the opposite sign.", "The reference was relaxed with its symmetry held, and is given with its own axes, origin and order of sites.", "The reference is the top of the path. Another route could be easier.", "Of six far references that were found, DFT was given only the one that a learned potential, PET-OMat, chose after relaxing each itself. No value here is the potential's.", "References were sought only in the crystal's primitive cell. An antipolar order that needs a larger cell wasn't tried, and could lie far lower, even below the crystal.", "The remaining notes are on the crystal's structure and ground state.", "The gap in r²SCAN+rVV10 is typically 20 to 30% too narrow, by our tests."], "caution": "Some of these results are doubtful; see the notes after them.", "values": {"spontaneous_polarisation_μC_per_cm2": null, "switching_barrier_upper_bound_meV_per_atom": 351, "polar_well_depth_upper_bound_meV_per_atom": null, "ideal_switching_field_upper_bound_MV_per_cm": 88.5, "polarisation_by_this_route_μC_per_cm2": 131, "its_components_along_the_axes_μC_per_cm2": {"b": -131}, "quanta_between_branches_μC_per_cm2": {"b": 73.0}, "shifts_along_the_polarisation_Å": {"As": 1.29, "O": 0.45, "F": 0.0}, "reference_band_gap_eV": 3.35, "reference_energy_above_the_crystal_meV_per_atom": 351, "reference_structure": {"space_group": "P2_1/m", "cell": {"a": 4.075, "b": 4.272, "c": 5.367, "beta": 99.18}, "sites": [["As", "2e", 0.1178, 0.25, 0.26], ["O", "2e", 0.7669, 0.25, 0.0702], ["F", "2e", 0.9218, 0.25, 0.5874]]}}, "structure": {"cell": {"a": 4.091, "b": 4.363, "c": 5.549, "beta": 104.79}, "sites": [["As", "2a", 0.165, 0, 0.2008], ["O", "2a", 0.1936, 0.6926, 0.9973], ["F", "2a", 0.1056, 0.2955, 0.6533]], "relaxed_in": "r²SCAN+rVV10", "starting_structure": "a calculated one from the Alexandria database"}, "ground_state": {"method": "r²SCAN+rVV10", "program": "dft", "energy_above_hull_meV_per_atom": 10, "magnetic_order": "none"}, "notes_on_the_results": {"notes": ["The polarisation is given as this route's and not as the crystal's, since the route breaks covalent bonds of As and O, and so doesn't show that a field could reverse the crystal.", "The shifts of the crystal's sites run from the reference to the crystal, and are measured from the mean of the F atoms. The largest shift in any direction is 1.36 Å, of As.", "The ideal field comes from the path's steepest slope of the energy against the polarisation, with the whole crystal turning over at once. That is 3.3 times the path's mean slope, against 1.5 in a simple double well. Much of it may therefore arise because the points between the ends aren't relaxed. Real crystals switch at far lower fields, by moving the walls between domains, if they don't break down first.", "The path has a gap at every point that was calculated.", "The reference lies so high that it says little of how firmly the crystal is polar, and no depth is given for the polar well.", "The search went on to far references, which take a large shear, or a shift of over 1.2 Å for some atom or 0.56 Å as a root mean square, but any that DFT was given couldn't be relaxed, or changed too far as it relaxed.", "The remaining notes are on the crystal's structure and ground state.", "The crystal's relaxation began in space group P1 with 6 atoms in the primitive cell, and ended within 0.03 Å of the higher symmetry of space group P2_1.", "The crystal lies 10 meV per atom above another structure of this formula, one from Alexandria in space group Cc."]}, "run_times": {"this_property": ["r²SCAN+rVV10 relaxation, 4 runs (6 atoms): from 8 s (112 k-points, 2 steps) to 30 s (90 k-points, 18 steps) on 4 vCPUs (Intel Xeon), summing to 72 s.", "r²SCAN+rVV10 relaxation, 2 runs (6 atoms, 420 k-points, 2 steps): 5 to 7 s each on 16 vCPUs (AMD EPYC).", "r²SCAN+rVV10 single point with band energies, 3 runs (6 atoms, 112 k-points): from 7 s (bands at 67 k-points) to 16 s (bands at 199 k-points) on 4 vCPUs (Intel Xeon), summing to 30 s.", "r²SCAN+rVV10 single point with Berry-phase polarisation, 7 runs (6 atoms, 180 k-points): 8 to 10 s each on 4 vCPUs (Intel Xeon), summing to 66 s.", "The learned potential PET-OMat, screening of polarisation-switching paths (6 atoms, 6 paths): 17 s on 4 vCPUs (Intel Xeon).", "Together these used 16 vCPU-minutes."]}}